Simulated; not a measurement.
{"material": "HfOs on SiGe(001)", "family": "metallic compounds on silicon and germanium", "design": {"semiconductor": "SiGe", "face": "(001)", "contact": "HfOs"}, "name": "HfOs on SiGe(001)", "semiconductor": "SiGe", "semiconductor_face": "(001)", "contact": "HfOs", "contact_structure": "relaxed from COD 1523505", "contact_space_group": "Pm-3m", "spin": "none, so any magnetic order is left out", "terminating_element": null, "segregated_element": null, "method": "Periodic cells of alternating semiconductor and contact, each with two interfaces and its own orientation of the contact, which takes the strain. The learned potential PET-MAD chose each cell's endings and arrangement. Our DFT code then relaxed all but the semiconductor's middle in r²SCAN (PAW, 480 eV). A barrier joins r²SCAN's Fermi level to the bulk's HSE06 band edges through the electrostatic potential in that middle, with spin–orbit coupling in the valence edge. It and the interface energy are means of the cell's two interfaces. The interface energy is against the bulk semiconductor and the strained contact, whose strain energy is the learned potential's, at the chemical potentials given, which are in the middle of any range that is left free, and against the pure element for any added atoms. That with no reservoir has each cell at the potentials that favour it least, of those that the two crystals allow. A relaxation has settled once its forces are under 0.12 eV/Å and the next step promises under 0.03 eV, or once they are under 0.35 eV/Å and two steps have gained under 0.03 eV.", "check_against_measurements": {"summary": "This method failed its comparison with measurements on such contacts. Against published barriers of 12 compound contacts on Si and Ge, half of them sputtered nitrides and most with one reading, it was 0.30 eV off (root mean square). The difference between two contacts was 0.36 eV off, which is worse than the 0.26 eV of predicting none, and had the right sign in only 7 of 18 pairs that differ by 0.2 eV or more. Three of the nitrides, including the worst miss, had an amorphous layer at the interface, which the calculation lacks, but it fails without them too. SiGe and interface energies are unchecked. So these values are this method's, and aren't known to be a real contact's.", "properties": {}}, "notes": ["every interface is clean and at 0 K; the search lets the outer 3 to 4 Å of each crystal mix, which for a reactive metal can take up most or all of the contact, as that may be only 11 Å thick", "the search is short and can miss the lowest arrangement, and the barriers have no image lowering or band bending", "the k-mesh is shifted to leave out the zone's centre, so states at a band's very edge aren't sampled; a negative barrier means that the Fermi level lies in the band, and its size is rough", "VASP supplied the band edges' small steps from the k-mesh to the true extrema, and the spin–orbit shift", "SiGe is an ordered crystal, which stands for the alloy with equal parts"], "caution": "Some of these results are doubtful; see the notes after them.", "electron_barrier_eV": 0.61, "hole_barrier_eV": 0.42, "hse06_band_gap_eV": 1.03, "interface_energy_J_per_m2": 1.16, "interface_energy_with_no_reservoir_J_per_m2": 1.42, "values_are": "means over the cells", "cells_without_a_result": 0, "barrier_standard_error_eV": 0.07, "barrier_standard_error_is": "from the 0.14 eV by which such a contact's cells usually scatter", "chemical_potentials_against_the_elements_eV": {"Si": 0.01, "Ge": 0.01, "Hf": -0.77, "Os": -0.77}, "cells": [{"contact_face": "(111)", "contact_strains_percent": [2.5, -1.3], "area_angstrom2": 92.2, "formula": "Ge48Hf30Os31Si53", "electron_barrier_eV": 0.72, "hole_barrier_eV": 0.31, "interface_energy_J_per_m2": 1.03, "rough_electron_barriers_at_the_semiconductors_upper_and_lower_faces_from_the_field_in_its_middle_eV": [0.58, 0.86], "k_mesh": [4, 2, 1], "largest_force_eV_per_angstrom": 0.034, "relaxation_settled": true, "thickest_mixed_layer_angstrom": 0.0, "contact_atoms": 61, "contact_atoms_over_3.6_angstrom_from_the_semiconductors": 35, "structure_from_the_learned_potential": {"lattice_angstrom": [[-7.841, 0.0, 0.0], [-3.921, -11.762, 0.0], [-1.875, -0.553, 34.834]], "species": ["Hf", "Hf", "Hf", "Hf", "Hf", "Os", "Os", "Os", "Os", "Os", "Hf", "Hf", "Hf", "Hf", "Hf", "Os", "Os", "Os", "Os", "Si", "Si", "Si", "Si", "Si", "Ge", "Ge", "Ge", "Ge", "Ge", "Ge", "Si", "Si", "Si", "Si", "Si", "Si", "Ge", "Ge", "Ge", "Ge", "Ge", "Ge", "Si", "Si", "Si", "Si", "Si", "Si", "Ge", "Ge", "Ge", "Ge", "Ge", "Ge", "Si", "Si", "Si", "Si", "Si", "Si", "Ge", "Ge", "Ge", "Ge", "Ge", "Ge", "Si", "Si", "Si", "Si", "Si", "Si", "Ge", "Ge", "Ge", "Ge", "Ge", "Ge", "Si", "Si", "Si", "Si", "Si", "Si", "Ge", "Ge", "Ge", "Ge", "Ge", "Ge", "Si", "Si", "Si", "Si", "Si", "Si", "Ge", "Ge", "Ge", "Ge", "Ge", "Ge", "Si", "Si", "Si", "Si", "Si", "Si", "Ge", "Ge", "Ge", "Ge", "Ge", "Ge", "Si", "Si", "Si", "Si", "Si", "Si", "Os", "Os", "Hf", "Hf", "Hf", "Hf", "Hf", "Os", "Os", "Os", "Os", "Os", "Hf", "Hf", "Hf", "Hf", "Hf", "Os", "Os", "Os", "Os", "Os", "Hf", "Hf", "Hf", "Hf", "Hf", "Os", "Os", "Os", "Os", "Os", "Hf", "Hf", "Hf", "Hf", "Hf", "Os", "Os", "Os", "Os", "Os"], "cartesian_positions_angstrom": [[-3.227, 0.012, -15.504], [-3.249, -9.402, -15.436], [-7.178, -2.347, -15.417], [-3.283, -4.686, -15.364], [-7.197, -7.079, -15.375], [-4.585, -2.355, -14.535], [-8.501, -9.398, -14.548], [-0.567, 0.008, -14.509], [-8.5, -4.649, -14.435], [-4.576, -7.112, -14.445], [-5.598, 0.008, -13.521], [-2.072, -2.115, -13.463], [-5.986, -9.63, -13.471], [-5.933, -4.813, -13.373], [-9.851, -6.946, -13.382], [-3.222, -9.443, -12.729], [-7.143, -2.304, -12.718], [-3.216, -4.465, -12.668], [-7.134, -7.287, -12.674], [-4.742, -2.612, -12.145], [-0.156, 0.008, -12.157], [-8.662, -9.141, -12.154], [-8.661, -4.21, -12.04], [-4.736, -7.535, -12.046], [-3.854, -5.774, -10.596], [-7.772, -5.979, -10.599], [-3.884, -10.055, -10.361], [-7.808, -1.694, -10.355], [-3.981, -1.28, -10.281], [-7.897, -10.465, -10.285], [-9.754, -5.984, -9.164], [-5.834, -5.768, -9.162], [-1.987, -1.9, -9.066], [-5.903, -9.852, -9.067], [-9.804, -9.926, -8.907], [-5.885, -1.824, -8.903], [-1.963, -3.971, -7.757], [-5.882, -7.784, -7.756], [-9.792, -7.86, -7.662], [-5.872, -3.894, -7.662], [-1.94, 0.003, -7.591], [-5.909, 0.006, -7.424], [-7.817, -7.838, -6.28], [-7.859, -3.916, -6.286], [-3.938, -7.844, -6.286], [-3.898, -3.922, -6.28], [-3.888, 0.002, -6.192], [-0.044, 0.001, -6.165], [-7.841, -5.881, -4.852], [-7.841, -1.96, -4.852], [-3.921, -5.881, -4.852], [-3.921, -1.96, -4.852], [-7.841, -9.802, -4.852], [-3.921, -9.802, -4.852], [-5.881, -9.802, -3.465], [-5.881, -5.881, -3.465], [-9.802, -9.802, -3.465], [-1.96, -5.881, -3.465], [-1.96, -1.96, -3.465], [-5.881, -1.96, -3.465], [-5.881, -7.841, -2.079], [-5.881, -3.921, -2.079], [-9.802, -7.841, -2.079], [-1.96, -3.921, -2.079], [-5.881, -11.762, -2.079], [-9.802, -11.762, -2.079], [-3.921, -11.762, -0.693], [-3.921, -7.841, -0.693], [-7.841, -11.762, -0.693], [-7.841, -7.841, -0.693], [-7.841, -3.921, -0.693], [-3.921, -3.921, -0.693], [-3.921, -9.802, 0.693], [-3.921, -5.881, 0.693], [-7.841, -9.802, 0.693], [-7.841, -5.881, 0.693], [-7.841, -1.96, 0.693], [-3.921, -1.96, 0.693], [-5.881, -1.96, 2.079], [-9.802, -9.802, 2.079], [-1.96, -1.96, 2.079], [-5.881, -9.802, 2.079], [-5.881, -5.881, 2.079], [-1.96, -5.881, 2.079], [-9.802, -11.762, 3.465], [-9.802, -7.841, 3.465], [-5.881, -11.762, 3.465], [-5.881, -7.841, 3.465], [-5.881, -3.921, 3.465], [-1.96, -3.921, 3.465], [-3.921, -3.921, 4.852], [-7.841, -11.762, 4.852], [-7.841, -3.921, 4.852], [-3.921, -11.762, 4.852], [-3.921, -7.841, 4.852], [-7.841, -7.841, 4.852], [-4.003, -1.966, 6.244], [-7.799, -9.812, 6.269], [-7.868, -1.963, 6.263], [-3.909, -9.809, 6.177], [-3.917, -5.876, 6.235], [-7.781, -5.869, 6.28], [-9.84, -9.866, 7.571], [-1.95, -5.827, 7.604], [-2.039, -1.922, 7.594], [-5.777, -9.837, 7.639], [-5.935, -2.073, 7.715], [-5.81, -5.921, 7.73], [-9.784, -7.856, 8.839], [-2.078, -3.85, 9.008], [-6.08, -0.031, 9.016], [-5.894, -11.77, 9.059], [-5.61, -7.942, 9.083], [-5.831, -4.03, 9.245], [-7.645, -8.933, 10.224], [-8.049, -11.194, 10.296], [-7.888, -0.815, 10.517], [-7.942, -5.14, 10.587], [-3.676, -2.844, 10.599], [-3.66, -7.743, 10.589], [-9.047, -7.333, 11.197], [-1.124, -2.951, 11.241], [-6.283, -3.048, 11.878], [-10.352, -10.077, 11.858], [-6.265, -7.35, 11.904], [-2.419, -0.592, 11.934], [-2.665, -5.217, 11.972], [-7.705, -9.878, 12.656], [-7.676, -0.622, 12.891], [-3.741, -7.616, 12.955], [-7.732, -5.219, 12.989], [-3.736, -2.898, 12.987], [-5.097, -9.937, 13.733], [-5.081, -0.584, 13.745], [-9.005, -7.602, 13.86], [-1.144, -2.92, 13.911], [-5.105, -5.233, 13.925], [-2.47, -0.535, 14.713], [-10.311, -9.987, 14.647], [-6.394, -7.61, 14.718], [-2.492, -5.267, 14.784], [-6.382, -2.89, 14.756], [-7.731, -5.269, 15.757], [-3.793, -2.895, 15.734], [-7.699, -0.533, 15.676], [-7.704, -9.963, 15.627], [-3.802, -7.617, 15.714], [-1.187, -2.901, 16.655], [-5.093, -0.538, 16.576], [-5.105, -9.954, 16.571], [-9.029, -7.631, 16.639], [-5.12, -5.262, 16.656], [-6.428, -7.618, 17.571], [-2.513, -5.267, 17.596], [-6.422, -2.905, 17.545], [-2.476, -0.533, 17.525], [-10.332, -9.952, 17.509], [-7.751, -5.279, 18.563], [-3.82, -2.892, 18.538], [-7.717, -0.544, 18.5], [-7.731, -9.971, 18.505], [-3.828, -7.597, 18.547]]}, "structure_relaxed_in_r2scan": {"lattice_angstrom": [[-7.841, 0.0, 0.0], [-3.921, -11.762, 0.0], [-1.847, -0.569, 34.82]], "species": ["Hf", "Hf", "Hf", "Hf", "Hf", "Os", "Os", "Os", "Os", "Os", "Hf", "Hf", "Hf", "Hf", "Hf", "Os", "Os", "Os", "Os", "Si", "Si", "Si", "Si", "Si", "Ge", "Ge", "Ge", "Ge", "Ge", "Ge", "Si", "Si", "Si", "Si", "Si", "Si", "Ge", "Ge", "Ge", "Ge", "Ge", "Ge", "Si", "Si", "Si", "Si", "Si", "Si", "Ge", "Ge", "Ge", "Ge", "Ge", "Ge", "Si", "Si", "Si", "Si", "Si", "Si", "Ge", "Ge", "Ge", "Ge", "Ge", "Ge", "Si", "Si", "Si", "Si", "Si", "Si", "Ge", "Ge", "Ge", "Ge", "Ge", "Ge", "Si", "Si", "Si", "Si", "Si", "Si", "Ge", "Ge", "Ge", "Ge", "Ge", "Ge", "Si", "Si", "Si", "Si", "Si", "Si", "Ge", "Ge", "Ge", "Ge", "Ge", "Ge", "Si", "Si", "Si", "Si", "Si", "Si", "Ge", "Ge", "Ge", "Ge", "Ge", "Ge", "Si", "Si", "Si", "Si", "Si", "Si", "Os", "Os", "Hf", "Hf", "Hf", "Hf", "Hf", "Os", "Os", "Os", "Os", "Os", "Hf", "Hf", "Hf", "Hf", "Hf", "Os", "Os", "Os", "Os", "Os", "Hf", "Hf", "Hf", "Hf", "Hf", "Os", "Os", "Os", "Os", "Os", "Hf", "Hf", "Hf", "Hf", "Hf", "Os", "Os", "Os", "Os", "Os"], "cartesian_positions_angstrom": [[-3.241, 0.005, -15.449], [-3.272, -9.408, -15.432], [-7.196, -2.352, -15.407], [-3.299, -4.706, -15.354], [-7.215, -7.07, -15.367], [-4.579, -2.332, -14.524], [-8.498, -9.429, -14.542], [-0.607, 0.002, -14.495], [-8.508, -4.663, -14.44], [-4.588, -7.112, -14.455], [-5.606, 0.002, -13.478], [-2.07, -2.142, -13.421], [-5.984, -9.613, -13.439], [-5.94, -4.812, -13.347], [-9.861, -6.955, -13.353], [-3.224, -9.449, -12.722], [-7.145, -2.312, -12.708], [-3.215, -4.47, -12.684], [-7.133, -7.294, -12.694], [-4.759, -2.631, -12.122], [-0.147, 0.002, -12.136], [-8.678, -9.135, -12.136], [-8.677, -4.232, -12.01], [-4.753, -7.525, -12.017], [-3.839, -5.803, -10.579], [-7.757, -5.966, -10.584], [-3.879, -10.004, -10.358], [-7.802, -1.748, -10.351], [-3.987, -1.279, -10.283], [-7.908, -10.477, -10.286], [-9.737, -6.014, -9.154], [-5.818, -5.748, -9.153], [-1.99, -1.925, -9.064], [-5.909, -9.833, -9.069], [-9.799, -9.922, -8.891], [-5.878, -1.835, -8.888], [-1.958, -3.99, -7.748], [-5.878, -7.771, -7.748], [-9.792, -7.863, -7.639], [-5.874, -3.898, -7.64], [-1.934, 0.003, -7.609], [-5.914, 0.003, -7.422], [-7.812, -7.839, -6.272], [-7.86, -3.911, -6.278], [-3.938, -7.851, -6.278], [-3.892, -3.923, -6.273], [-3.884, 0.001, -6.196], [-0.047, 0.001, -6.16], [-7.841, -5.881, -4.852], [-7.841, -1.96, -4.852], [-3.921, -5.881, -4.852], [-3.921, -1.96, -4.852], [-7.841, -9.802, -4.852], [-3.921, -9.802, -4.852], [-5.881, -9.802, -3.465], [-5.881, -5.881, -3.465], [-9.802, -9.802, -3.465], [-1.96, -5.881, -3.465], [-1.96, -1.96, -3.465], [-5.881, -1.96, -3.465], [-5.881, -7.841, -2.079], [-5.881, -3.921, -2.079], [-9.802, -7.841, -2.079], [-1.96, -3.921, -2.079], [-5.881, -11.762, -2.079], [-9.802, -11.762, -2.079], [-3.921, -11.762, -0.693], [-3.921, -7.841, -0.693], [-7.841, -11.762, -0.693], [-7.841, -7.841, -0.693], [-7.841, -3.921, -0.693], [-3.921, -3.921, -0.693], [-3.921, -9.802, 0.693], [-3.921, -5.881, 0.693], [-7.841, -9.802, 0.693], [-7.841, -5.881, 0.693], [-7.841, -1.96, 0.693], [-3.921, -1.96, 0.693], [-5.881, -1.96, 2.079], [-9.802, -9.802, 2.079], [-1.96, -1.96, 2.079], [-5.881, -9.802, 2.079], [-5.881, -5.881, 2.079], [-1.96, -5.881, 2.079], [-9.802, -11.762, 3.465], [-9.802, -7.841, 3.465], [-5.881, -11.762, 3.465], [-5.881, -7.841, 3.465], [-5.881, -3.921, 3.465], [-1.96, -3.921, 3.465], [-3.921, -3.921, 4.852], [-7.841, -11.762, 4.852], [-7.841, -3.921, 4.852], [-3.921, -11.762, 4.852], [-3.921, -7.841, 4.852], [-7.841, -7.841, 4.852], [-3.98, -1.96, 6.237], [-7.801, -9.813, 6.27], [-7.864, -1.955, 6.254], [-3.919, -9.808, 6.177], [-3.916, -5.874, 6.238], [-7.787, -5.868, 6.282], [-9.847, -9.89, 7.566], [-1.956, -5.858, 7.619], [-2.025, -1.938, 7.598], [-5.782, -9.821, 7.653], [-5.923, -2.051, 7.689], [-5.809, -5.883, 7.736], [-9.772, -7.905, 8.849], [-2.08, -3.875, 9.017], [-6.071, -0.026, 9.035], [-5.846, -11.776, 9.058], [-5.622, -7.9, 9.09], [-5.838, -3.971, 9.235], [-7.669, -8.933, 10.23], [-8.01, -11.187, 10.269], [-7.877, -0.832, 10.529], [-7.955, -5.163, 10.563], [-3.653, -2.841, 10.601], [-3.655, -7.633, 10.596], [-9.077, -7.333, 11.202], [-1.147, -2.935, 11.243], [-6.309, -3.065, 11.865], [-10.391, -10.081, 11.833], [-6.283, -7.37, 11.883], [-2.42, -0.608, 11.931], [-2.639, -5.225, 11.971], [-7.731, -9.944, 12.657], [-7.698, -0.611, 12.898], [-3.776, -7.642, 12.958], [-7.732, -5.241, 12.973], [-3.771, -2.933, 12.986], [-5.116, -9.954, 13.722], [-5.093, -0.593, 13.741], [-9.014, -7.623, 13.864], [-1.157, -2.934, 13.92], [-5.11, -5.256, 13.893], [-2.483, -0.552, 14.729], [-10.328, -10.007, 14.65], [-6.408, -7.627, 14.722], [-2.498, -5.28, 14.798], [-6.387, -2.91, 14.757], [-7.729, -5.288, 15.752], [-3.799, -2.915, 15.746], [-7.706, -0.557, 15.686], [-7.72, -9.988, 15.624], [-3.806, -7.634, 15.724], [-1.188, -2.92, 16.652], [-5.1, -0.56, 16.577], [-5.112, -9.974, 16.564], [-9.033, -7.646, 16.628], [-5.116, -5.279, 16.648], [-6.432, -7.637, 17.569], [-2.513, -5.286, 17.599], [-6.419, -2.924, 17.541], [-2.483, -0.553, 17.528], [-10.335, -9.976, 17.506], [-7.74, -5.295, 18.546], [-3.813, -2.906, 18.529], [-7.711, -0.563, 18.489], [-7.731, -9.995, 18.486], [-3.821, -7.62, 18.531]]}}, {"contact_face": "(110)", "contact_strains_percent": [4.7, -1.3], "area_angstrom2": 92.2, "formula": "Ge54Hf36Os32Si60", "electron_barrier_eV": 0.69, "hole_barrier_eV": 0.34, "interface_energy_J_per_m2": 1.15, "rough_electron_barriers_at_the_semiconductors_upper_and_lower_faces_from_the_field_in_its_middle_eV": [0.81, 0.57], "k_mesh": [6, 2, 1], "largest_force_eV_per_angstrom": 0.058, "relaxation_settled": true, "thickest_mixed_layer_angstrom": 0.7, "contact_atoms": 68, "contact_atoms_over_3.6_angstrom_from_the_semiconductors": 34, "structure_from_the_learned_potential": {"lattice_angstrom": [[3.921, 3.921, 0.0], [-11.762, 11.762, 0.0], [-4.443, 1.195, 39.169]], "species": ["Hf", "Hf", "Hf", "Hf", "Hf", "Hf", "Os", "Os", "Os", "Os", "Os", "Os", "Os", "Os", "Os", "Hf", "Si", "Hf", "Os", "Hf", "Hf", "Os", "Hf", "Hf", "Si", "Si", "Si", "Si", "Si", "Ge", "Ge", "Ge", "Ge", "Ge", "Ge", "Si", "Si", "Si", "Si", "Si", "Si", "Ge", "Ge", "Ge", "Ge", "Ge", "Ge", "Si", "Si", "Si", "Si", "Si", "Si", "Ge", "Ge", "Ge", "Ge", "Ge", "Ge", "Si", "Si", "Si", "Si", "Si", "Si", "Ge", "Ge", "Ge", "Ge", "Ge", "Ge", "Si", "Si", "Si", "Si", "Si", "Si", "Ge", "Ge", "Ge", "Ge", "Ge", "Ge", "Si", "Si", "Si", "Si", "Si", "Si", "Ge", "Ge", "Ge", "Ge", "Ge", "Ge", "Si", "Si", "Si", "Si", "Si", "Si", "Ge", "Ge", "Ge", "Ge", "Ge", "Ge", "Si", "Si", "Si", "Si", "Si", "Si", "Ge", "Ge", "Ge", "Ge", "Ge", "Ge", "Si", "Si", "Si", "Si", "Si", "Si", "Ge", "Ge", "Ge", "Ge", "Ge", "Ge", "Si", "Si", "Si", "Hf", "Hf", "Os", "Hf", "Hf", "Hf", "Si", "Hf", "Os", "Si", "Si", "Os", "Os", "Os", "Hf", "Os", "Os", "Os", "Os", "Hf", "Hf", "Hf", "Hf", "Hf", "Hf", "Os", "Hf", "Os", "Hf", "Os", "Hf", "Os", "Hf", "Os", "Hf", "Os", "Hf", "Os", "Hf", "Os", "Hf", "Os", "Hf", "Os", "Hf", "Os", "Hf", "Os"], "cartesian_positions_angstrom": [[-7.732, 7.773, -15.666], [-10.423, 13.037, -15.617], [-7.143, 12.33, -15.598], [-4.45, 7.152, -15.64], [-1.204, 6.524, -15.577], [-1.895, 1.941, -15.541], [-5.778, 9.744, -15.591], [-2.493, 9.119, -15.573], [-8.441, 15.004, -15.557], [0.049, 3.903, -15.516], [-3.16, 4.549, -15.503], [-9.122, 10.427, -15.486], [-5.41, 11.94, -13.385], [-6.063, 7.489, -13.382], [-2.781, 6.866, -13.32], [-7.436, 9.971, -13.321], [-9.151, 12.454, -13.284], [1.634, 3.543, -13.318], [-0.153, 1.536, -13.293], [-4.109, 9.456, -13.291], [-7.042, 14.378, -13.27], [0.35, 6.169, -13.23], [-1.584, 4.165, -13.18], [-4.76, 4.942, -13.177], [-7.194, 12.044, -11.745], [-3.817, 11.679, -11.594], [-4.431, 7.375, -11.579], [-1.27, 6.737, -11.427], [3.295, 4.101, -11.332], [0.813, 5.011, -11.018], [0.139, 2.46, -10.665], [-7.715, 9.902, -10.34], [-4.013, 9.593, -10.283], [-4.276, 5.375, -10.284], [-7.651, 13.857, -10.252], [-2.12, 5.891, -9.284], [-1.793, 1.961, -9.194], [1.993, 2.008, -9.113], [-9.642, 9.9, -8.929], [-5.878, 9.803, -8.884], [-2.14, 9.686, -8.841], [-1.946, 3.947, -7.796], [2.032, 3.966, -7.696], [-2.045, 7.691, -7.601], [-9.778, 11.866, -7.609], [-5.841, 11.812, -7.585], [-5.922, 7.8, -7.565], [-7.846, 7.844, -6.187], [-7.823, 11.791, -6.23], [0.009, 7.824, -6.307], [-3.954, 7.811, -6.203], [0.012, 0.008, -6.241], [0.009, 3.937, -6.32], [-7.841, 9.802, -4.852], [-7.841, 13.722, -4.852], [-3.921, 5.881, -4.852], [-3.921, 9.802, -4.852], [0.0, 1.96, -4.852], [0.0, 5.881, -4.852], [-5.881, 5.881, -3.465], [-5.881, 9.802, -3.465], [1.96, 5.881, -3.465], [-1.96, 5.881, -3.465], [-9.802, 9.802, -3.465], [1.96, 1.96, -3.465], [-5.881, 7.841, -2.079], [-5.881, 11.762, -2.079], [-1.96, 3.921, -2.079], [-1.96, 7.841, -2.079], [-9.802, 11.762, -2.079], [1.96, 3.921, -2.079], [0.0, 7.841, -0.693], [-3.921, 7.841, -0.693], [0.0, 0.0, -0.693], [0.0, 3.921, -0.693], [-3.921, 11.762, -0.693], [-7.841, 11.762, -0.693], [-3.921, 5.881, 0.693], [-3.921, 9.802, 0.693], [0.0, 1.96, 0.693], [0.0, 5.881, 0.693], [-7.841, 9.802, 0.693], [-7.841, 13.722, 0.693], [1.96, 5.881, 2.079], [-1.96, 5.881, 2.079], [-9.802, 9.802, 2.079], [1.96, 1.96, 2.079], [-5.881, 5.881, 2.079], [-5.881, 9.802, 2.079], [-1.96, 3.921, 3.465], [-1.96, 7.841, 3.465], [-9.802, 11.762, 3.465], [1.96, 3.921, 3.465], [-5.881, 7.841, 3.465], [-5.881, 11.762, 3.465], [0.0, 0.0, 4.852], [0.0, 3.921, 4.852], [-3.921, 11.762, 4.852], [-7.841, 11.762, 4.852], [0.0, 7.841, 4.852], [-3.921, 7.841, 4.852], [-0.025, 1.964, 6.244], [-0.026, 5.872, 6.246], [-7.793, 9.79, 6.241], [-7.815, 13.728, 6.231], [-3.973, 5.877, 6.251], [-3.89, 9.808, 6.246], [-5.836, 13.681, 7.61], [-9.795, 13.734, 7.588], [-2.015, 5.873, 7.612], [1.924, 5.895, 7.652], [-5.821, 9.813, 7.645], [-1.986, 9.793, 7.719], [-9.683, 11.751, 8.915], [1.949, 3.907, 9.01], [-2.103, 3.952, 9.036], [-2.04, 7.76, 9.067], [-5.839, 11.752, 9.064], [-5.82, 7.896, 9.072], [-7.704, 15.567, 10.254], [-0.111, 3.977, 10.348], [-7.816, 11.736, 10.451], [-7.778, 7.991, 10.438], [-0.144, 7.834, 10.509], [-3.93, 7.74, 10.607], [0.033, 1.891, 11.491], [-3.473, 9.9, 11.625], [-7.46, 13.705, 11.778], [-0.306, 5.864, 11.883], [-7.964, 9.88, 11.999], [-4.683, 5.73, 12.088], [1.954, 5.025, 12.587], [2.038, 2.683, 12.589], [-4.977, 9.903, 13.523], [-2.371, 6.223, 14.035], [-6.018, 7.346, 14.376], [-7.209, 10.509, 14.398], [0.192, 1.625, 14.45], [-8.18, 13.238, 14.476], [0.797, 6.544, 14.51], [-9.926, 11.204, 14.563], [-5.178, 12.469, 14.405], [-4.685, 4.904, 14.576], [-0.793, 4.138, 14.672], [-3.393, 8.594, 14.651], [1.9, 3.847, 14.728], [-7.316, 8.086, 16.655], [-4.075, 7.303, 16.683], [-5.27, 9.969, 16.518], [-0.833, 6.661, 16.755], [-9.906, 13.246, 16.768], [-1.445, 2.183, 16.789], [-6.628, 12.636, 16.743], [-2.792, 4.746, 16.779], [-7.962, 15.248, 16.821], [-8.549, 10.672, 16.844], [-2.091, 9.299, 16.87], [0.534, 4.118, 16.984], [-5.673, 7.726, 18.998], [-3.731, 9.67, 19.009], [-2.428, 7.031, 19.05], [-4.378, 5.071, 19.056], [-4.991, 12.252, 18.998], [-6.93, 10.307, 18.996], [0.207, 1.809, 19.093], [2.193, 3.77, 19.087], [-8.264, 12.928, 19.061], [-10.232, 10.97, 19.058], [0.84, 6.409, 19.093], [-1.142, 4.439, 19.108], [-2.087, 9.343, 21.328], [-4.043, 7.379, 21.32], [-2.756, 4.776, 21.331], [-0.794, 6.73, 21.346], [-5.332, 9.981, 21.29], [-7.286, 8.016, 21.294], [-7.947, 15.202, 21.331], [-9.928, 13.263, 21.339], [-8.59, 10.622, 21.29], [-6.619, 12.582, 21.283], [0.523, 4.099, 21.34], [-1.434, 2.138, 21.35]]}, "structure_relaxed_in_r2scan": {"lattice_angstrom": [[3.921, 3.921, 0.0], [-11.762, 11.762, 0.0], [-4.51, 1.271, 39.152]], "species": ["Hf", "Hf", "Hf", "Hf", "Hf", "Hf", "Os", "Os", "Os", "Os", "Os", "Os", "Os", "Os", "Os", "Hf", "Si", "Hf", "Os", "Hf", "Hf", "Os", "Hf", "Hf", "Si", "Si", "Si", "Si", "Si", "Ge", "Ge", "Ge", "Ge", "Ge", "Ge", "Si", "Si", "Si", "Si", "Si", "Si", "Ge", "Ge", "Ge", "Ge", "Ge", "Ge", "Si", "Si", "Si", "Si", "Si", "Si", "Ge", "Ge", "Ge", "Ge", "Ge", "Ge", "Si", "Si", "Si", "Si", "Si", "Si", "Ge", "Ge", "Ge", "Ge", "Ge", "Ge", "Si", "Si", "Si", "Si", "Si", "Si", "Ge", "Ge", "Ge", "Ge", "Ge", "Ge", "Si", "Si", "Si", "Si", "Si", "Si", "Ge", "Ge", "Ge", "Ge", "Ge", "Ge", "Si", "Si", "Si", "Si", "Si", "Si", "Ge", "Ge", "Ge", "Ge", "Ge", "Ge", "Si", "Si", "Si", "Si", "Si", "Si", "Ge", "Ge", "Ge", "Ge", "Ge", "Ge", "Si", "Si", "Si", "Si", "Si", "Si", "Ge", "Ge", "Ge", "Ge", "Ge", "Ge", "Si", "Si", "Si", "Hf", "Hf", "Os", "Hf", "Hf", "Hf", "Si", "Hf", "Os", "Si", "Si", "Os", "Os", "Os", "Hf", "Os", "Os", "Os", "Os", "Hf", "Hf", "Hf", "Hf", "Hf", "Hf", "Os", "Hf", "Os", "Hf", "Os", "Hf", "Os", "Hf", "Os", "Hf", "Os", "Hf", "Os", "Hf", "Os", "Hf", "Os", "Hf", "Os", "Hf", "Os", "Hf", "Os"], "cartesian_positions_angstrom": [[-7.728, 7.726, -15.65], [-10.381, 12.976, -15.561], [-7.137, 12.306, -15.565], [-4.444, 7.113, -15.606], [-1.187, 6.47, -15.542], [-1.86, 1.9, -15.512], [-5.769, 9.694, -15.569], [-2.494, 9.076, -15.541], [-8.41, 14.97, -15.542], [0.073, 3.863, -15.512], [-3.148, 4.501, -15.479], [-9.08, 10.368, -15.52], [-5.456, 11.89, -13.371], [-6.065, 7.431, -13.339], [-2.764, 6.79, -13.274], [-7.464, 9.934, -13.303], [-9.229, 12.41, -13.113], [1.683, 3.48, -13.315], [-0.131, 1.554, -13.24], [-4.112, 9.426, -13.246], [-7.103, 14.302, -13.167], [0.369, 6.151, -13.22], [-1.562, 4.119, -13.141], [-4.739, 4.887, -13.133], [-7.203, 12.009, -11.71], [-3.8, 11.68, -11.575], [-4.456, 7.348, -11.544], [-1.252, 6.671, -11.418], [3.278, 4.026, -11.329], [0.808, 4.952, -10.993], [0.108, 2.478, -10.684], [-7.728, 9.89, -10.324], [-3.991, 9.623, -10.292], [-4.241, 5.4, -10.256], [-7.688, 13.844, -10.207], [-2.126, 5.912, -9.225], [-1.799, 1.939, -9.176], [1.953, 1.972, -9.091], [-9.661, 9.873, -8.906], [-5.868, 9.795, -8.887], [-2.119, 9.709, -8.83], [-1.943, 3.934, -7.778], [2.015, 3.933, -7.679], [-2.038, 7.721, -7.577], [-9.785, 11.838, -7.591], [-5.844, 11.787, -7.573], [-5.92, 7.807, -7.554], [-7.844, 7.845, -6.183], [-7.824, 11.79, -6.224], [0.01, 7.834, -6.294], [-3.957, 7.814, -6.194], [0.006, 0.0, -6.233], [0.009, 3.93, -6.302], [-7.841, 9.802, -4.852], [-7.841, 13.722, -4.852], [-3.921, 5.881, -4.852], [-3.921, 9.802, -4.852], [0.0, 1.96, -4.852], [0.0, 5.881, -4.852], [-5.881, 5.881, -3.465], [-5.881, 9.802, -3.465], [1.96, 5.881, -3.465], [-1.96, 5.881, -3.465], [-9.802, 9.802, -3.465], [1.96, 1.96, -3.465], [-5.881, 7.841, -2.079], [-5.881, 11.762, -2.079], [-1.96, 3.921, -2.079], [-1.96, 7.841, -2.079], [-9.802, 11.762, -2.079], [1.96, 3.921, -2.079], [0.0, 7.841, -0.693], [-3.921, 7.841, -0.693], [0.0, 0.0, -0.693], [0.0, 3.921, -0.693], [-3.921, 11.762, -0.693], [-7.841, 11.762, -0.693], [-3.921, 5.881, 0.693], [-3.921, 9.802, 0.693], [0.0, 1.96, 0.693], [0.0, 5.881, 0.693], [-7.841, 9.802, 0.693], [-7.841, 13.722, 0.693], [1.96, 5.881, 2.079], [-1.96, 5.881, 2.079], [-9.802, 9.802, 2.079], [1.96, 1.96, 2.079], [-5.881, 5.881, 2.079], [-5.881, 9.802, 2.079], [-1.96, 3.921, 3.465], [-1.96, 7.841, 3.465], [-9.802, 11.762, 3.465], [1.96, 3.921, 3.465], [-5.881, 7.841, 3.465], [-5.881, 11.762, 3.465], [0.0, 0.0, 4.852], [0.0, 3.921, 4.852], [-3.921, 11.762, 4.852], [-7.841, 11.762, 4.852], [0.0, 7.841, 4.852], [-3.921, 7.841, 4.852], [-0.016, 1.968, 6.24], [-0.004, 5.87, 6.244], [-7.81, 9.789, 6.229], [-7.812, 13.732, 6.232], [-3.962, 5.875, 6.246], [-3.884, 9.806, 6.229], [-5.834, 13.695, 7.614], [-9.792, 13.746, 7.581], [-1.996, 5.857, 7.591], [1.947, 5.888, 7.654], [-5.826, 9.81, 7.592], [-1.981, 9.791, 7.698], [-9.678, 11.776, 8.91], [1.972, 3.905, 9.017], [-2.077, 3.953, 9.032], [-2.026, 7.749, 9.029], [-5.845, 11.729, 9.018], [-5.841, 7.906, 9.028], [-7.682, 15.555, 10.271], [-0.083, 3.987, 10.348], [-7.793, 11.754, 10.432], [-7.794, 7.981, 10.391], [-0.138, 7.882, 10.486], [-3.941, 7.725, 10.534], [0.076, 1.9, 11.486], [-3.51, 9.868, 11.555], [-7.235, 13.682, 11.809], [-0.26, 5.899, 11.876], [-8.159, 9.871, 11.93], [-4.737, 5.808, 12.037], [1.988, 5.049, 12.554], [2.093, 2.698, 12.525], [-4.959, 9.945, 13.502], [-2.404, 6.241, 13.973], [-6.213, 7.381, 14.33], [-7.287, 10.534, 14.376], [0.179, 1.673, 14.442], [-8.242, 13.254, 14.468], [0.712, 6.51, 14.5], [-9.977, 11.245, 14.397], [-5.32, 12.526, 14.332], [-4.709, 4.948, 14.599], [-0.905, 4.065, 14.539], [-3.437, 8.582, 14.627], [1.937, 3.831, 14.695], [-7.368, 8.06, 16.672], [-4.085, 7.389, 16.72], [-5.349, 9.99, 16.526], [-0.891, 6.748, 16.769], [-9.968, 13.259, 16.778], [-1.489, 2.236, 16.775], [-6.703, 12.643, 16.759], [-2.83, 4.81, 16.745], [-8.003, 15.254, 16.802], [-8.638, 10.676, 16.777], [-2.131, 9.371, 16.838], [0.462, 4.184, 16.883], [-5.714, 7.76, 18.992], [-3.773, 9.71, 19.03], [-2.475, 7.082, 19.045], [-4.425, 5.123, 19.069], [-5.048, 12.278, 18.988], [-6.999, 10.336, 19.002], [0.146, 1.856, 19.044], [2.121, 3.813, 19.067], [-8.332, 12.947, 19.048], [-10.294, 10.991, 19.052], [0.79, 6.461, 19.061], [-1.176, 4.486, 19.083], [-2.132, 9.379, 21.334], [-4.091, 7.415, 21.336], [-2.794, 4.809, 21.344], [-0.837, 6.766, 21.341], [-5.386, 10.011, 21.309], [-7.338, 8.049, 21.309], [-8.007, 15.243, 21.329], [-9.984, 13.288, 21.322], [-8.642, 10.642, 21.288], [-6.678, 12.616, 21.29], [0.479, 4.143, 21.327], [-1.48, 2.186, 21.329]]}}, {"contact_face": "(110)", "contact_strains_percent": [4.7, -1.3], "area_angstrom2": 92.2, "formula": "Ge51Hf39Os35Si53", "electron_barrier_eV": 0.51, "hole_barrier_eV": 0.52, "interface_energy_J_per_m2": 1.31, "depth_of_the_deepest_atom_whose_bonding_differs_from_the_bulks_angstrom": 4.2, "k_mesh": [4, 2, 1], "largest_force_eV_per_angstrom": 0.041, "relaxation_settled": true, "thickest_mixed_layer_angstrom": 2.1, "contact_atoms": 74, "contact_atoms_over_3.6_angstrom_from_the_semiconductors": 48, "structure_from_the_learned_potential": {"lattice_angstrom": [[7.841, 0.0, 0.0], [0.0, 11.762, 0.0], [2.166, -1.856, 38.251]], "species": ["Hf", "Hf", "Hf", "Hf", "Hf", "Hf", "Os", "Os", "Os", "Os", "Os", "Os", "Hf", "Hf", "Os", "Os", "Os", "Os", "Os", "Os", "Hf", "Hf", "Hf", "Hf", "Si", "Si", "Si", "Hf", "Hf", "Si", "Si", "Ge", "Ge", "Ge", "Ge", "Ge", "Ge", "Si", "Si", "Si", "Si", "Si", "Si", "Ge", "Ge", "Ge", "Ge", "Ge", "Ge", "Si", "Si", "Si", "Si", "Si", "Si", "Ge", "Ge", "Ge", "Ge", "Ge", "Ge", "Si", "Si", "Si", "Si", "Si", "Si", "Ge", "Ge", "Ge", "Ge", "Ge", "Ge", "Si", "Si", "Si", "Si", "Si", "Si", "Ge", "Ge", "Ge", "Ge", "Ge", "Ge", "Si", "Si", "Si", "Si", "Si", "Si", "Ge", "Ge", "Ge", "Ge", "Ge", "Ge", "Si", "Si", "Si", "Si", "Si", "Si", "Ge", "Ge", "Ge", "Ge", "Ge", "Ge", "Si", "Si", "Si", "Si", "Si", "Si", "Ge", "Ge", "Ge", "Ge", "Ge", "Ge", "Hf", "Si", "Si", "Ge", "Si", "Si", "Ge", "Si", "Si", "Ge", "Hf", "Hf", "Hf", "Hf", "Hf", "Os", "Os", "Hf", "Os", "Os", "Os", "Os", "Os", "Os", "Hf", "Os", "Os", "Os", "Hf", "Hf", "Hf", "Hf", "Hf", "Os", "Os", "Os", "Os", "Os", "Os", "Hf", "Hf", "Hf", "Hf", "Hf", "Hf", "Os", "Os", "Os", "Os", "Os", "Os", "Hf", "Hf", "Hf", "Hf", "Hf", "Hf"], "cartesian_positions_angstrom": [[3.942, 9.758, -16.328], [3.938, 3.869, -16.282], [1.32, 5.815, -16.282], [6.554, 1.924, -16.284], [6.556, 7.788, -16.269], [1.322, 11.723, -16.266], [1.311, 8.795, -16.276], [6.568, 10.714, -16.272], [3.944, 6.786, -16.238], [3.938, 0.956, -16.238], [6.558, 4.858, -16.199], [1.32, 2.88, -16.196], [2.669, 7.92, -14.121], [5.212, 11.584, -14.111], [2.575, 10.782, -14.034], [5.303, 8.724, -14.028], [2.627, 4.793, -14.012], [5.248, 2.955, -14.014], [0.072, 6.818, -14.011], [7.803, 0.927, -14.005], [5.232, 5.852, -13.908], [0.019, 9.747, -13.894], [2.648, 1.892, -13.9], [0.017, 3.867, -13.887], [1.095, 11.653, -12.157], [3.938, 3.891, -12.138], [6.789, 7.832, -12.144], [1.76, 6.178, -11.946], [6.123, 1.601, -11.946], [3.638, 11.645, -11.856], [4.227, 7.906, -11.859], [0.014, 9.771, -10.711], [3.73, 2.026, -10.467], [4.124, 5.784, -10.463], [0.017, 2.74, -10.302], [3.93, 9.778, -10.368], [7.807, 5.276, -10.238], [5.969, 9.91, -9.134], [1.892, 9.691, -9.127], [5.821, 2.047, -9.037], [2.042, 5.812, -9.006], [1.878, 2.012, -8.988], [5.921, 5.852, -8.924], [1.902, 11.7, -7.725], [5.885, 0.05, -7.668], [5.934, 7.927, -7.695], [1.969, 7.807, -7.649], [2.017, 3.904, -7.554], [5.823, 3.926, -7.541], [3.886, -0.005, -6.294], [3.916, 3.919, -6.16], [3.953, 7.854, -6.277], [-0.01, 0.006, -6.257], [0.002, 3.92, -6.237], [0.015, 7.838, -6.249], [3.921, 1.96, -4.852], [3.921, 5.881, -4.852], [3.921, 9.802, -4.852], [0.0, 1.96, -4.852], [0.0, 5.881, -4.852], [0.0, 9.802, -4.852], [5.881, 9.802, -3.465], [5.881, 1.96, -3.465], [5.881, 5.881, -3.465], [1.96, 9.802, -3.465], [1.96, 1.96, -3.465], [1.96, 5.881, -3.465], [5.881, 0.0, -2.079], [5.881, 3.921, -2.079], [5.881, 7.841, -2.079], [1.96, 0.0, -2.079], [1.96, 3.921, -2.079], [1.96, 7.841, -2.079], [0.0, 7.841, -0.693], [0.0, 0.0, -0.693], [0.0, 3.921, -0.693], [3.921, 7.841, -0.693], [3.921, 0.0, -0.693], [3.921, 3.921, -0.693], [0.0, 9.802, 0.693], [0.0, 1.96, 0.693], [0.0, 5.881, 0.693], [3.921, 9.802, 0.693], [3.921, 1.96, 0.693], [3.921, 5.881, 0.693], [1.96, 5.881, 2.079], [1.96, 9.802, 2.079], [1.96, 1.96, 2.079], [5.881, 5.881, 2.079], [5.881, 9.802, 2.079], [5.881, 1.96, 2.079], [1.96, 7.841, 3.465], [1.96, 0.0, 3.465], [1.96, 3.921, 3.465], [5.881, 7.841, 3.465], [5.881, 0.0, 3.465], [5.881, 3.921, 3.465], [3.921, 3.921, 4.852], [3.921, 7.841, 4.852], [3.921, 0.0, 4.852], [7.841, 3.921, 4.852], [7.841, 7.841, 4.852], [7.841, 0.0, 4.852], [3.934, 5.886, 6.257], [3.908, 9.79, 6.277], [3.982, 1.959, 6.22], [7.785, 5.906, 6.214], [7.842, 9.81, 6.281], [7.922, 1.93, 6.212], [1.906, 5.972, 7.539], [5.96, 1.935, 7.616], [2.039, 1.89, 7.619], [5.872, 9.759, 7.688], [1.951, 9.847, 7.708], [5.887, 5.896, 7.701], [1.75, 4.012, 8.808], [5.645, 11.758, 9.01], [5.904, 3.873, 9.017], [1.94, 7.845, 9.038], [5.921, 7.835, 9.189], [2.061, 11.733, 9.246], [0.184, 1.955, 9.828], [3.752, 3.951, 10.033], [0.087, 7.624, 10.564], [3.834, 8.033, 10.623], [6.966, 11.626, 10.977], [4.175, 11.562, 11.05], [2.509, 2.184, 11.131], [7.314, 4.087, 11.192], [4.564, 5.718, 11.273], [0.346, 9.579, 11.951], [6.107, 1.998, 12.803], [0.922, 6.019, 12.818], [6.073, 7.886, 12.846], [0.97, 0.239, 12.885], [3.286, 9.711, 12.877], [5.893, 10.81, 12.923], [0.89, 3.091, 12.961], [3.508, 3.959, 12.988], [6.118, 4.962, 12.995], [3.523, 1.02, 13.035], [3.537, 6.857, 13.067], [7.416, 1.043, 15.108], [7.401, 6.902, 15.123], [4.788, 8.869, 15.143], [7.464, 9.84, 15.044], [4.822, 2.984, 15.191], [2.18, 4.97, 15.199], [2.196, 10.872, 15.189], [2.148, 7.884, 15.179], [7.418, 3.98, 15.228], [4.811, 0.026, 15.217], [2.191, 2.047, 15.258], [4.795, 5.944, 15.262], [6.112, 4.95, 17.482], [6.129, 10.826, 17.42], [3.481, 6.933, 17.458], [0.874, 2.991, 17.479], [3.499, 1.037, 17.483], [0.872, 8.881, 17.43], [3.494, 3.977, 17.477], [3.492, 9.853, 17.445], [0.876, 5.944, 17.462], [6.105, 2.008, 17.457], [0.879, 0.042, 17.436], [6.115, 7.927, 17.423], [4.803, 2.987, 19.733], [4.802, 8.891, 19.701], [2.186, 4.957, 19.719], [7.412, 1.034, 19.718], [2.183, 10.837, 19.711], [7.414, 6.912, 19.709], [2.185, 2.009, 19.734], [2.183, 7.905, 19.718], [7.417, 3.973, 19.728], [4.795, 0.055, 19.721], [7.416, 9.864, 19.688], [4.8, 5.942, 19.707]]}, "structure_relaxed_in_r2scan": {"lattice_angstrom": [[7.841, 0.0, 0.0], [0.0, 11.762, 0.0], [2.177, -1.872, 38.263]], "species": ["Hf", "Hf", "Hf", "Hf", "Hf", "Hf", "Os", "Os", "Os", "Os", "Os", "Os", "Hf", "Hf", "Os", "Os", "Os", "Os", "Os", "Os", "Hf", "Hf", "Hf", "Hf", "Si", "Si", "Si", "Hf", "Hf", "Si", "Si", "Ge", "Ge", "Ge", "Ge", "Ge", "Ge", "Si", "Si", "Si", "Si", "Si", "Si", "Ge", "Ge", "Ge", "Ge", "Ge", "Ge", "Si", "Si", "Si", "Si", "Si", "Si", "Ge", "Ge", "Ge", "Ge", "Ge", "Ge", "Si", "Si", "Si", "Si", "Si", "Si", "Ge", "Ge", "Ge", "Ge", "Ge", "Ge", "Si", "Si", "Si", "Si", "Si", "Si", "Ge", "Ge", "Ge", "Ge", "Ge", "Ge", "Si", "Si", "Si", "Si", "Si", "Si", "Ge", "Ge", "Ge", "Ge", "Ge", "Ge", "Si", "Si", "Si", "Si", "Si", "Si", "Ge", "Ge", "Ge", "Ge", "Ge", "Ge", "Si", "Si", "Si", "Si", "Si", "Si", "Ge", "Ge", "Ge", "Ge", "Ge", "Ge", "Hf", "Si", "Si", "Ge", "Si", "Si", "Ge", "Si", "Si", "Ge", "Hf", "Hf", "Hf", "Hf", "Hf", "Os", "Os", "Hf", "Os", "Os", "Os", "Os", "Os", "Os", "Hf", "Os", "Os", "Os", "Hf", "Hf", "Hf", "Hf", "Hf", "Os", "Os", "Os", "Os", "Os", "Os", "Hf", "Hf", "Hf", "Hf", "Hf", "Hf", "Os", "Os", "Os", "Os", "Os", "Os", "Hf", "Hf", "Hf", "Hf", "Hf", "Hf"], "cartesian_positions_angstrom": [[3.934, 9.775, -16.334], [3.932, 3.888, -16.283], [1.319, 5.839, -16.288], [6.545, 1.941, -16.289], [6.552, 7.805, -16.28], [1.311, 11.739, -16.281], [1.302, 8.818, -16.285], [6.56, 10.729, -16.285], [3.933, 6.81, -16.247], [3.933, 0.971, -16.253], [6.549, 4.881, -16.194], [1.316, 2.897, -16.196], [2.658, 7.974, -14.094], [5.205, 11.573, -14.091], [2.558, 10.806, -14.04], [5.304, 8.742, -14.038], [2.62, 4.817, -14.006], [5.242, 2.964, -14.005], [0.053, 6.838, -14.025], [7.809, 0.944, -14.026], [5.23, 5.856, -13.892], [0.01, 9.772, -13.892], [2.634, 1.925, -13.89], [0.012, 3.888, -13.847], [1.085, 11.683, -12.149], [3.928, 3.896, -12.135], [6.777, 7.862, -12.147], [1.689, 6.23, -11.969], [6.179, 1.56, -11.97], [3.673, 11.653, -11.841], [4.192, 7.91, -11.843], [0.006, 9.782, -10.734], [3.709, 2.019, -10.47], [4.144, 5.788, -10.465], [0.015, 2.687, -10.257], [3.925, 9.782, -10.355], [7.835, 5.166, -10.236], [5.963, 9.884, -9.129], [1.888, 9.702, -9.128], [5.805, 2.028, -9.017], [2.049, 5.804, -9.007], [1.875, 1.984, -8.953], [5.967, 5.847, -8.939], [1.896, 11.688, -7.699], [5.872, 0.024, -7.667], [5.948, 7.907, -7.693], [1.976, 7.808, -7.66], [2.021, 3.901, -7.554], [5.826, 3.925, -7.552], [3.887, -0.009, -6.287], [3.922, 3.919, -6.159], [3.958, 7.85, -6.282], [-0.02, 0.005, -6.251], [0.003, 3.919, -6.236], [0.024, 7.834, -6.248], [3.921, 1.96, -4.852], [3.921, 5.881, -4.852], [3.921, 9.802, -4.852], [0.0, 1.96, -4.852], [0.0, 5.881, -4.852], [0.0, 9.802, -4.852], [5.881, 9.802, -3.465], [5.881, 1.96, -3.465], [5.881, 5.881, -3.465], [1.96, 9.802, -3.465], [1.96, 1.96, -3.465], [1.96, 5.881, -3.465], [5.881, 0.0, -2.079], [5.881, 3.921, -2.079], [5.881, 7.841, -2.079], [1.96, 0.0, -2.079], [1.96, 3.921, -2.079], [1.96, 7.841, -2.079], [0.0, 7.841, -0.693], [0.0, 0.0, -0.693], [0.0, 3.921, -0.693], [3.921, 7.841, -0.693], [3.921, 0.0, -0.693], [3.921, 3.921, -0.693], [0.0, 9.802, 0.693], [0.0, 1.96, 0.693], [0.0, 5.881, 0.693], [3.921, 9.802, 0.693], [3.921, 1.96, 0.693], [3.921, 5.881, 0.693], [1.96, 5.881, 2.079], [1.96, 9.802, 2.079], [1.96, 1.96, 2.079], [5.881, 5.881, 2.079], [5.881, 9.802, 2.079], [5.881, 1.96, 2.079], [1.96, 7.841, 3.465], [1.96, 0.0, 3.465], [1.96, 3.921, 3.465], [5.881, 7.841, 3.465], [5.881, 0.0, 3.465], [5.881, 3.921, 3.465], [3.921, 3.921, 4.852], [3.921, 7.841, 4.852], [3.921, 0.0, 4.852], [7.841, 3.921, 4.852], [7.841, 7.841, 4.852], [7.841, 0.0, 4.852], [3.929, 5.888, 6.266], [3.927, 9.786, 6.27], [3.969, 1.961, 6.211], [7.773, 5.91, 6.21], [7.853, 9.81, 6.276], [7.913, 1.932, 6.219], [1.89, 5.973, 7.534], [5.937, 1.922, 7.605], [2.038, 1.908, 7.601], [5.888, 9.761, 7.69], [1.975, 9.846, 7.686], [5.887, 5.884, 7.71], [1.734, 4.034, 8.823], [5.672, 11.762, 9.021], [5.902, 3.845, 9.032], [1.938, 7.848, 9.05], [5.932, 7.838, 9.2], [1.999, 11.688, 9.258], [0.228, 1.906, 9.774], [3.739, 3.943, 10.038], [0.088, 7.644, 10.595], [3.845, 7.999, 10.634], [6.958, 11.641, 10.993], [4.162, 11.527, 11.055], [2.519, 2.158, 11.145], [7.337, 4.046, 11.162], [4.563, 5.697, 11.267], [0.28, 9.662, 11.886], [6.092, 1.977, 12.811], [0.912, 5.99, 12.803], [6.079, 7.879, 12.846], [0.962, 0.24, 12.917], [3.245, 9.699, 12.87], [5.846, 10.821, 12.951], [0.878, 3.077, 12.965], [3.496, 3.961, 12.976], [6.121, 4.893, 12.967], [3.528, 1.014, 13.039], [3.51, 6.839, 13.059], [7.404, 1.045, 15.155], [7.401, 6.916, 15.103], [4.787, 8.871, 15.148], [7.454, 9.835, 15.054], [4.817, 2.99, 15.206], [2.18, 4.966, 15.203], [2.179, 10.846, 15.202], [2.143, 7.899, 15.157], [7.418, 3.972, 15.228], [4.808, 0.02, 15.223], [2.197, 2.041, 15.263], [4.804, 5.939, 15.245], [6.115, 4.953, 17.483], [6.125, 10.824, 17.443], [3.486, 6.926, 17.459], [0.876, 3.0, 17.489], [3.498, 1.042, 17.498], [0.872, 8.88, 17.441], [3.5, 3.982, 17.47], [3.492, 9.85, 17.437], [0.874, 5.948, 17.445], [6.105, 2.006, 17.462], [0.879, 0.044, 17.437], [6.11, 7.92, 17.416], [4.805, 2.99, 19.738], [4.802, 8.887, 19.709], [2.189, 4.959, 19.725], [7.418, 1.04, 19.728], [2.184, 10.844, 19.721], [7.413, 6.912, 19.716], [2.19, 2.013, 19.745], [2.182, 7.902, 19.713], [7.42, 3.975, 19.744], [4.799, 0.054, 19.733], [7.418, 9.866, 19.702], [4.804, 5.939, 19.716]]}}, {"contact_face": "(110)", "contact_strains_percent": [6.3, -2.9], "area_angstrom2": 76.9, "formula": "Ge44Hf31Os26Si43", "electron_barrier_eV": 0.52, "hole_barrier_eV": 0.52, "interface_energy_J_per_m2": 1.15, "rough_electron_barriers_at_the_semiconductors_upper_and_lower_faces_from_the_field_in_its_middle_eV": [0.42, 0.61], "k_mesh": [6, 2, 1], "largest_force_eV_per_angstrom": 0.106, "relaxation_settled": true, "thickest_mixed_layer_angstrom": 0.6, "contact_atoms": 57, "contact_atoms_over_3.6_angstrom_from_the_semiconductors": 30, "structure_from_the_learned_potential": {"lattice_angstrom": [[3.921, 3.921, 0.0], [-11.762, 7.841, 0.0], [2.827, 0.874, 37.084]], "species": ["Hf", "Hf", "Hf", "Hf", "Hf", "Os", "Os", "Os", "Os", "Os", "Os", "Os", "Os", "Hf", "Hf", "Os", "Hf", "Hf", "Hf", "Os", "Si", "Si", "Si", "Ge", "Hf", "Ge", "Ge", "Ge", "Ge", "Si", "Si", "Si", "Si", "Si", "Ge", "Ge", "Ge", "Ge", "Ge", "Si", "Si", "Si", "Si", "Si", "Ge", "Ge", "Ge", "Ge", "Ge", "Si", "Si", "Si", "Si", "Si", "Ge", "Ge", "Ge", "Ge", "Ge", "Si", "Si", "Si", "Si", "Si", "Ge", "Ge", "Ge", "Ge", "Ge", "Si", "Si", "Si", "Si", "Si", "Ge", "Ge", "Ge", "Ge", "Ge", "Si", "Si", "Si", "Si", "Si", "Ge", "Ge", "Ge", "Ge", "Ge", "Si", "Si", "Si", "Si", "Si", "Ge", "Ge", "Ge", "Ge", "Ge", "Si", "Si", "Si", "Si", "Si", "Hf", "Ge", "Hf", "Hf", "Ge", "Hf", "Hf", "Ge", "Os", "Ge", "Os", "Os", "Os", "Os", "Os", "Hf", "Hf", "Hf", "Hf", "Hf", "Os", "Os", "Os", "Os", "Os", "Hf", "Hf", "Hf", "Hf", "Hf", "Os", "Os", "Os", "Os", "Os", "Hf", "Hf", "Hf", "Hf", "Hf"], "cartesian_positions_angstrom": [[-4.261, 3.777, -15.628], [-3.518, 8.453, -15.587], [-1.093, 2.997, -15.551], [-6.657, 9.222, -15.526], [1.979, 2.2, -15.478], [-2.301, 5.742, -15.549], [-5.47, 6.478, -15.515], [0.847, 4.96, -15.495], [-8.621, 7.272, -15.446], [0.033, 0.226, -15.403], [-2.686, 3.456, -13.388], [-5.843, 4.148, -13.358], [-5.11, 8.793, -13.313], [-3.88, 6.106, -13.275], [-0.703, 5.424, -13.271], [-8.197, 9.573, -13.244], [2.376, 4.644, -13.182], [-7.068, 6.803, -13.166], [-10.177, 7.64, -13.13], [0.44, 2.638, -13.066], [-4.263, 3.929, -11.588], [-3.537, 8.23, -11.562], [2.356, 2.523, -11.393], [-6.726, 8.941, -11.305], [-1.481, 3.495, -11.043], [-0.089, 1.074, -10.749], [-0.147, 5.803, -10.335], [-3.867, 6.038, -10.274], [-7.562, 6.332, -10.273], [1.719, 1.889, -9.233], [-5.755, 9.791, -9.203], [-1.995, 1.799, -9.068], [-1.976, 5.88, -8.856], [-5.749, 5.968, -8.841], [-9.823, 7.82, -7.774], [1.897, 3.776, -7.682], [-1.97, 3.824, -7.612], [-5.818, 7.965, -7.59], [-5.869, 3.958, -7.538], [-0.01, -0.018, -6.31], [-3.91, 7.867, -6.189], [-7.861, 7.861, -6.297], [-0.01, 3.906, -6.238], [-3.907, 3.907, -6.212], [0.0, 1.96, -4.852], [-7.841, 5.881, -4.852], [-7.841, 9.802, -4.852], [0.0, 5.881, -4.852], [-3.921, 5.881, -4.852], [-5.881, 9.802, -3.465], [-1.96, 5.881, -3.465], [-5.881, 5.881, -3.465], [1.96, 1.96, -3.465], [-1.96, 1.96, -3.465], [-9.802, 7.841, -2.079], [-5.881, 3.921, -2.079], [-5.881, 7.841, -2.079], [1.96, 3.921, -2.079], [-1.96, 3.921, -2.079], [-3.921, 7.841, -0.693], [0.0, 3.921, -0.693], [-3.921, 3.921, -0.693], [-7.841, 7.841, -0.693], [0.0, 0.0, -0.693], [-7.841, 5.881, 0.693], [0.0, 5.881, 0.693], [-3.921, 5.881, 0.693], [-7.841, 9.802, 0.693], [0.0, 1.96, 0.693], [-1.96, 5.881, 2.079], [1.96, 1.96, 2.079], [-1.96, 1.96, 2.079], [-5.881, 5.881, 2.079], [-5.881, 9.802, 2.079], [-5.881, 3.921, 3.465], [1.96, 3.921, 3.465], [-1.96, 3.921, 3.465], [-5.881, 7.841, 3.465], [-9.802, 7.841, 3.465], [0.0, 3.921, 4.852], [-7.841, 7.841, 4.852], [0.0, 0.0, 4.852], [-3.921, 3.921, 4.852], [-3.921, 7.841, 4.852], [0.064, 5.877, 6.204], [-7.839, 9.79, 6.293], [-0.024, 1.96, 6.24], [-3.958, 5.878, 6.266], [-7.841, 5.891, 6.219], [-1.898, 5.883, 7.519], [1.894, 1.933, 7.658], [-1.953, 1.945, 7.679], [-5.82, 9.765, 7.665], [-5.954, 5.895, 7.689], [-1.992, 7.768, 8.948], [-1.935, 3.975, 8.962], [-9.844, 7.8, 9.052], [1.957, 3.893, 9.063], [-5.816, 7.849, 9.13], [-3.938, 4.485, 10.166], [-7.902, 8.574, 10.244], [-7.884, 10.943, 10.347], [-0.022, 3.899, 10.42], [-3.747, 7.005, 10.494], [-5.867, 8.281, 12.069], [-3.843, 2.877, 12.131], [-9.778, 7.634, 12.257], [1.891, 4.217, 12.356], [-0.073, 2.222, 12.34], [-1.63, 4.707, 12.467], [-4.736, 5.495, 12.592], [-7.561, 6.01, 12.667], [-2.762, 7.43, 12.672], [-8.171, 9.912, 12.668], [0.125, 4.217, 14.617], [3.285, 3.546, 14.748], [-3.034, 5.067, 14.776], [-9.297, 6.577, 14.791], [-6.172, 5.82, 14.853], [-4.246, 7.809, 14.825], [1.341, 1.557, 14.728], [-1.861, 2.305, 14.709], [-7.364, 8.495, 14.809], [-1.064, 7.001, 14.813], [-0.259, 1.908, 16.978], [-8.903, 8.956, 17.028], [-3.394, 2.662, 16.993], [-2.634, 7.386, 17.04], [-5.795, 8.156, 17.086], [1.701, 3.861, 17.001], [-6.947, 10.92, 17.031], [-1.437, 4.626, 17.007], [-4.593, 5.428, 17.07], [-7.758, 6.207, 17.073], [3.259, 3.464, 19.301], [-9.315, 6.606, 19.334], [0.137, 4.24, 19.263], [-3.012, 5.019, 19.261], [-6.176, 5.807, 19.309], [1.298, 1.506, 19.302], [-7.347, 8.563, 19.336], [-1.826, 2.28, 19.266], [-1.057, 6.984, 19.274], [-4.214, 7.771, 19.318]]}, "structure_relaxed_in_r2scan": {"lattice_angstrom": [[3.921, 3.921, 0.0], [-11.762, 7.841, 0.0], [2.732, 0.947, 37.005]], "species": ["Hf", "Hf", "Hf", "Hf", "Hf", "Os", "Os", "Os", "Os", "Os", "Os", "Os", "Os", "Hf", "Hf", "Os", "Hf", "Hf", "Hf", "Os", "Si", "Si", "Si", "Ge", "Hf", "Ge", "Ge", "Ge", "Ge", "Si", "Si", "Si", "Si", "Si", "Ge", "Ge", "Ge", "Ge", "Ge", "Si", "Si", "Si", "Si", "Si", "Ge", "Ge", "Ge", "Ge", "Ge", "Si", "Si", "Si", "Si", "Si", "Ge", "Ge", "Ge", "Ge", "Ge", "Si", "Si", "Si", "Si", "Si", "Ge", "Ge", "Ge", "Ge", "Ge", "Si", "Si", "Si", "Si", "Si", "Ge", "Ge", "Ge", "Ge", "Ge", "Si", "Si", "Si", "Si", "Si", "Ge", "Ge", "Ge", "Ge", "Ge", "Si", "Si", "Si", "Si", "Si", "Ge", "Ge", "Ge", "Ge", "Ge", "Si", "Si", "Si", "Si", "Si", "Hf", "Ge", "Hf", "Hf", "Ge", "Hf", "Hf", "Ge", "Os", "Ge", "Os", "Os", "Os", "Os", "Os", "Hf", "Hf", "Hf", "Hf", "Hf", "Os", "Os", "Os", "Os", "Os", "Hf", "Hf", "Hf", "Hf", "Hf", "Os", "Os", "Os", "Os", "Os", "Hf", "Hf", "Hf", "Hf", "Hf"], "cartesian_positions_angstrom": [[-4.23, 3.704, -15.595], [-3.481, 8.387, -15.571], [-1.075, 2.938, -15.548], [-6.623, 9.159, -15.527], [2.008, 2.133, -15.481], [-2.277, 5.675, -15.522], [-5.433, 6.414, -15.489], [0.863, 4.899, -15.494], [-8.585, 7.199, -15.444], [0.061, 0.168, -15.428], [-2.63, 3.351, -13.326], [-5.817, 4.087, -13.314], [-5.091, 8.749, -13.29], [-3.849, 6.024, -13.248], [-0.676, 5.333, -13.207], [-8.164, 9.493, -13.251], [2.38, 4.583, -13.182], [-7.045, 6.736, -13.114], [-10.148, 7.588, -13.117], [0.472, 2.57, -13.162], [-4.213, 3.868, -11.542], [-3.516, 8.135, -11.527], [2.314, 2.442, -11.425], [-6.682, 8.97, -11.341], [-1.268, 3.328, -11.013], [0.07, 0.867, -10.875], [-0.153, 5.76, -10.299], [-3.888, 5.975, -10.266], [-7.568, 6.218, -10.264], [1.665, 1.929, -9.242], [-5.748, 9.758, -9.174], [-2.03, 1.826, -9.027], [-2.01, 5.863, -8.838], [-5.764, 5.936, -8.817], [-9.841, 7.83, -7.79], [1.904, 3.802, -7.677], [-1.979, 3.828, -7.586], [-5.828, 7.936, -7.571], [-5.869, 3.934, -7.523], [-0.008, -0.012, -6.299], [-3.909, 7.865, -6.183], [-7.871, 7.856, -6.294], [-0.009, 3.91, -6.233], [-3.915, 3.906, -6.19], [0.0, 1.96, -4.852], [-7.841, 5.881, -4.852], [-7.841, 9.802, -4.852], [0.0, 5.881, -4.852], [-3.921, 5.881, -4.852], [-5.881, 9.802, -3.465], [-1.96, 5.881, -3.465], [-5.881, 5.881, -3.465], [1.96, 1.96, -3.465], [-1.96, 1.96, -3.465], [-9.802, 7.841, -2.079], [-5.881, 3.921, -2.079], [-5.881, 7.841, -2.079], [1.96, 3.921, -2.079], [-1.96, 3.921, -2.079], [-3.921, 7.841, -0.693], [0.0, 3.921, -0.693], [-3.921, 3.921, -0.693], [-7.841, 7.841, -0.693], [0.0, 0.0, -0.693], [-7.841, 5.881, 0.693], [0.0, 5.881, 0.693], [-3.921, 5.881, 0.693], [-7.841, 9.802, 0.693], [0.0, 1.96, 0.693], [-1.96, 5.881, 2.079], [1.96, 1.96, 2.079], [-1.96, 1.96, 2.079], [-5.881, 5.881, 2.079], [-5.881, 9.802, 2.079], [-5.881, 3.921, 3.465], [1.96, 3.921, 3.465], [-1.96, 3.921, 3.465], [-5.881, 7.841, 3.465], [-9.802, 7.841, 3.465], [0.0, 3.921, 4.852], [-7.841, 7.841, 4.852], [0.0, 0.0, 4.852], [-3.921, 3.921, 4.852], [-3.921, 7.841, 4.852], [0.056, 5.876, 6.186], [-7.849, 9.792, 6.276], [-0.01, 1.964, 6.239], [-3.944, 5.875, 6.262], [-7.832, 5.892, 6.218], [-1.883, 5.889, 7.511], [1.905, 1.944, 7.66], [-1.959, 1.943, 7.639], [-5.834, 9.769, 7.626], [-5.93, 5.875, 7.67], [-1.986, 7.761, 8.969], [-1.936, 3.967, 8.92], [-9.834, 7.788, 9.037], [1.973, 3.918, 9.06], [-5.782, 7.848, 9.072], [-3.905, 4.513, 10.148], [-7.852, 8.548, 10.134], [-7.878, 10.89, 10.333], [-0.034, 3.815, 10.358], [-3.787, 7.023, 10.45], [-5.89, 8.332, 12.02], [-3.746, 2.928, 12.185], [-9.704, 7.682, 12.16], [1.867, 4.217, 12.277], [-0.068, 2.107, 12.164], [-1.557, 4.776, 12.401], [-4.798, 5.536, 12.523], [-7.549, 6.046, 12.428], [-2.822, 7.521, 12.61], [-8.138, 9.979, 12.63], [0.068, 4.245, 14.578], [3.2, 3.581, 14.685], [-3.088, 5.027, 14.668], [-9.373, 6.634, 14.721], [-6.23, 5.87, 14.774], [-4.304, 7.873, 14.752], [1.265, 1.576, 14.659], [-1.908, 2.323, 14.609], [-7.42, 8.486, 14.739], [-1.154, 7.008, 14.737], [-0.329, 1.917, 16.915], [-8.972, 8.972, 16.975], [-3.458, 2.678, 16.927], [-2.702, 7.4, 16.977], [-5.856, 8.17, 17.015], [1.631, 3.878, 16.933], [-7.012, 10.932, 16.95], [-1.501, 4.63, 16.922], [-4.652, 5.444, 16.968], [-7.822, 6.223, 17.002], [3.193, 3.475, 19.224], [-9.379, 6.612, 19.257], [0.068, 4.256, 19.198], [-3.079, 5.032, 19.199], [-6.234, 5.811, 19.235], [1.232, 1.513, 19.236], [-7.412, 8.57, 19.269], [-1.893, 2.296, 19.202], [-1.121, 6.992, 19.212], [-4.275, 7.776, 19.256]]}}], "notes_on_the_results": {"notes": ["in 1 of its 4 cells the two crystals have mixed, so the interface isn't abrupt: the barrier there is that of the mixed layer found, and not of the contact's own crystal and face, and the interface energy includes the heat of that reaction, as far as this thin cell and short search let it go", "the search could add or remove atoms at the chemical potentials given, as if from a reservoir, and the interface energy includes what that gained; had the two crystals been their only source, with pure elements left over, the same cells would give 1.42 J/m², or less if those elements reacted in turn"]}, "run_times": ["structure search with the learned potential PET-MAD, 6 runs (144 to 182 atoms): 712 to 1,050 s each on 16 vCPUs (AMD EPYC).", "r²SCAN relaxation in our DFT code, 4 runs (144 to 182 atoms): 399 to 799 s each on 16 vCPUs (AMD EPYC, Intel Xeon).", "r²SCAN single point in our DFT code (162 atoms): 1,402 s on 16 vCPUs (Intel Xeon).", "r²SCAN single point in our DFT code (182 atoms): 171 s on 60 vCPUs (AMD EPYC).", "r²SCAN single point in our DFT code, 2 runs (144 to 178 atoms): 232 to 336 s each on 16 vCPUs (AMD EPYC)."]}